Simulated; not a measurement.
{"film": "amorphous HfO₂", "guest": "In", "method": "Plane-wave PAW DFT in our DFT code, at Γ, in fixed periodic cells with one added atom of the guest. Many starts were proposed by a learned potential, and r²SCAN found every structure here, with a cutoff of 330 eV, coarse grids and a held total spin. Energies are single points at those structures, with a free spin and the program's search for lower electronic states, in r²SCAN, r²SCAN+rVV10 and PBEsol at 570 eV, and in HSE06 and DD-PBE0 at 510 eV. (The cutoffs are smooth, and the program's warnings quote their upper ends, 10% higher.) Another method may prefer another site, spin or path than r²SCAN's. DD-PBE0 is PBE0 with 1/ε∞ of exact exchange, here 0.23. A full shell with a wide gap was tested for a magnetic state only in r²SCAN. There is no spin–orbit coupling, and no thermal or zero-point term. A cell's highest filled and lowest empty Kohn–Sham levels are given where they lie at the guest, shifted for its images, which can put them outside the gap.", "cells": "The film is modelled by 6 periodic cells, with no surface, which were chosen from 12 for a low energy and a wide gap. First the learned potential PET-MAD-S 1.6 quenched them from the melt at a median rate of about 70 K/ps, with springs to keep hot anions from pairing. r²SCAN, in an earlier build of our DFT code, then aged each by keeping whichever of over 100 local disturbances lowered it, and r²SCAN+rVV10 relaxed it to zero stress. This record uses 4 of them.", "check_against_measurements": "We found no measured energy of solution or charge level to check these against. Ten ions' bonds in silica, two silicate glasses and As₂Se₃ were a mean of 3.7% from those in X-ray absorption, and mostly too long, which missed our mark of 3%. The measured ions have compensating charges nearby, which these lack, and six are in a glass of another composition.", "known_errors": "Cells scatter by a median 0.14 eV, and in 10 trials another seed's first search moved the stablest energy by a mean of 0.15 eV (each about 6% of a typical one), and at worst by 0.65 eV. In cells four times as large, 9 energies at charge +1 moved by a mean of 0.02 eV (about 1%), 16 at +2 by 0.10 eV (2%), and 10 at higher charges by 0.25 eV (5%), and at worst by 0.53 eV. About a tenth of charged sites have a potential that is centred away from the guest, and can be further off. VASP's r²SCAN, at the same structures, differed from 21 energies of solution by a mean of 0.04 eV (1.5%). A search twice as hard found a site over 0.1 eV lower for 16 of 81 charges, and ended that much higher for 3. Real films have rarer and deeper sites, and other defects, than a few small cells do, and their density may differ.", "film_alone": {"atoms_in_a_cell": {"Hf": 36, "O": 72}, "density_g_per_cm3": 9.71, "r²SCAN_permittivity_at_Γ_as_a_median_of_three_cells": {"static": 19.0, "optical": 4.43}, "gap_at_Γ_eV": {"r²SCAN": 4.46, "r²SCAN+rVV10": 4.43, "PBEsol": 3.91, "HSE06": 5.57, "DD-PBE0": 6.14}}, "definitions": "An energy of solution is that of moving one atom from its own crystal (tetragonal In, relaxed in each semilocal method on a dense mesh), or from the vacuum, to the lowest site found in a cell. Any electrons go to or from the middle of that method's gap. A real contact sets another Fermi level, and each eV higher adds the charge × 1 eV, so a negative energy needn't mean that the metal dissolves. A charge is the whole cell's, and needn't be the guest's oxidation state. Its images are corrected by Kumagai and Oba's scheme. Charges from 0 to +3 were tried. A learned potential relaxed over 100 starts in a cell, in its voids and its bonds, and at each charge r²SCAN relaxed the lowest few and some others. In cell 1 r²SCAN also started from low sites found there for Ru, Mo, Rh and Cd. In cell 3 r²SCAN also started from low sites found there for Zr, Ag and Sn. In cell 4 r²SCAN also started from low sites found there for Nb, Ca and Bi. The guest replaces no atom, so a slow reaction with the film could end lower. A charge has values only if r²SCAN leaves no loose electron, hole or spin in the film in at least half of the cells, though the film's own bonds may take up or give a pair of electrons. A level under 0 or over the gap lies in a band. Two of the film's atoms count as bonded up to 0.33 Å over their covalent radii's sum, unless both are Si, Ge, B or P and they share two or more N, O or C neighbours. A bond is listed as broken or made only if their distance also changes by over 0.5 Å, and a metal's contacts with metals, Si or Ge aren't listed.", "stablest_charge_at_mid-gap": {"r²SCAN": "+3", "r²SCAN+rVV10": "+3", "PBEsol": "+3", "HSE06": "+3", "DD-PBE0": "+3"}, "references'_moments_μB": {"the_free_atom": 1.0}, "mean_charge_levels_over_the_valence_edge_eV": {"r²SCAN": {"+3/+1": 2.35}, "r²SCAN+rVV10": {"+3/+1": 2.34}, "PBEsol": {"+3/+1": 1.99}, "HSE06": {"+3/+1": 3.1}, "DD-PBE0": {"+3/+1": 3.37}}, "methods_agree_on": {"the_stablest_charge": true, "the_sign_from_its_crystal": true, "the_sign_from_the_free_atom": true}, "by_charge": {"+1": {"mean_from_its_crystal_eV": {"r²SCAN+rVV10": 0.47, "PBEsol": 0.68}, "mean_from_the_free_atom_eV": {"r²SCAN+rVV10": -2.17, "PBEsol": -2.04, "HSE06": -1.38, "DD-PBE0": -1.38}, "r²SCAN_lowest_sites": {"cell 1": {"from_its_crystal_eV": 1.53, "charge_correction_in_that_eV": 0.06, "film's_bonds_changed": {"broken": {"Hf–O": 10}, "made": {"Hf–O": 8}}, "guest's_Bader_charge_e": 0.83, "cell's_moment_μB": 0, "highest_filled_level": {"over_the_film's_valence_edge_eV": 1.3, "share_on_the_guest": 0.4}, "atoms_within_3.6_Å_of_the_guest_xyz": "O 1.55 -1.12 0.89; O -1.13 -1.83 1.11; O 1.08 -0.73 -2.05; O 1.29 1.84 1.57; Hf -1.57 2.04 -1.22; O 0.46 2.24 -1.80; O -1.31 -2.12 -1.67; O -2.89 0.97 -0.23; Hf 0.54 -1.78 2.48; O -0.80 2.97 0.50; O -1.90 0.08 -2.59; O 3.18 0.40 -0.26; Hf 2.81 -1.49 -1.00; Hf 1.22 3.25 -0.15; O -1.79 1.33 2.69; Hf -0.77 -3.41 -0.17; Hf -3.15 -1.14 -1.09; Hf 1.74 1.08 -2.92"}, "cell 2": {"charge_correction_in_that_eV": 0.06, "film's_bonds_changed": {"broken": {"Hf–O": 10}, "made": {"Hf–O": 12}}, "neighbours_Å": "O 2.14, O 2.18, O 2.19, O 2.56, Hf 3.02", "guest's_Bader_charge_e": 0.89, "cell's_moment_μB": 0, "highest_filled_level": {"over_the_film's_valence_edge_eV": 1.14, "share_on_the_guest": 0.34}}, "cell 3": {"from_its_crystal_eV": 0.4, "charge_correction_in_that_eV": 0.09, "film's_bonds_changed": "none", "neighbours_Å": "O 2.28, O 2.32", "guest's_Bader_charge_e": 0.85, "cell's_moment_μB": 0, "highest_filled_level": {"over_the_film's_valence_edge_eV": 1.25, "share_on_the_guest": 0.41}}, "cell 4": {"from_its_crystal_eV": -0.29, "charge_correction_in_that_eV": 0.05, "film's_bonds_changed": {"broken": {"Hf–O": 15}, "made": {"Hf–O": 17}}, "neighbours_Å": "O 2.22, O 2.22, O 2.56, O 2.63, Hf 3.23", "guest's_Bader_charge_e": 0.86, "cell's_moment_μB": 0, "highest_filled_level": {"over_the_film's_valence_edge_eV": 1.46, "share_on_the_guest": 0.43}, "atoms_within_3.6_Å_of_the_guest_xyz": "O -1.03 1.67 -1.03; O 1.82 -0.22 -1.25; O -1.04 -2.07 -1.10; O 1.41 2.22 0.11; O 1.84 -1.18 2.09; O -0.93 -2.60 1.63; Hf 1.01 -2.85 1.13; O -1.36 0.19 3.00; Hf -0.34 3.36 -0.11; Hf 0.92 0.10 3.38; Hf 2.88 1.60 -1.26"}}}, "+2": {"mean_from_its_crystal_eV": {"r²SCAN": 1.01, "r²SCAN+rVV10": 0.69, "PBEsol": 1.06}, "mean_from_the_free_atom_eV": {"r²SCAN": -1.39, "r²SCAN+rVV10": -1.95, "PBEsol": -1.66, "HSE06": -1.29, "DD-PBE0": -1.27}, "r²SCAN_lowest_sites": {"cell 1": {"from_its_crystal_eV": 2.0, "charge_correction_in_that_eV": 0.28, "film's_bonds_changed": {"broken": {"Hf–O": 11}, "made": {"Hf–O": 8}}, "neighbours_Å": "O 2.08, O 2.24, O 2.29, O 2.37, O 2.65, Hf 2.94", "guest's_Bader_charge_e": 1.36, "cell's_moment_μB": 1.0, "guest's_Hirshfeld_moment_μB": 0.42, "highest_filled_level": {"over_the_film's_valence_edge_eV": 1.27, "share_on_the_guest": 0.39}, "lowest_empty_level": {"over_the_film's_valence_edge_eV": 2.4, "share_on_the_guest": 0.4}}, "cell 2": {"from_its_crystal_eV": 1.21, "charge_correction_in_that_eV": 0.22, "film's_bonds_changed": {"broken": {"Hf–O": 20}, "made": {"Hf–O": 28}}, "neighbours_Å": "O 2.02, O 2.05, O 2.19, O 2.21, O 2.26, O 2.29", "guest's_Bader_charge_e": 1.99, "cell's_moment_μB": 1.0, "guest's_Hirshfeld_moment_μB": 0.01}, "cell 3": {"from_its_crystal_eV": 0.89, "charge_correction_in_that_eV": 0.33, "film's_bonds_changed": "none", "neighbours_Å": "O 2.16, O 2.23, O 2.31, O 2.33", "guest's_Bader_charge_e": 1.37, "cell's_moment_μB": 1.0, "guest's_Hirshfeld_moment_μB": 0.46, "highest_filled_level": {"over_the_film's_valence_edge_eV": 1.3, "share_on_the_guest": 0.43}, "lowest_empty_level": {"over_the_film's_valence_edge_eV": 2.39, "share_on_the_guest": 0.42}}, "cell 4": {"from_its_crystal_eV": -0.08, "charge_correction_in_that_eV": 0.25, "film's_bonds_changed": {"broken": {"Hf–O": 16}, "made": {"Hf–O": 17}}, "neighbours_Å": "O 2.10, O 2.12, O 2.26, O 2.62", "guest's_Bader_charge_e": 1.4, "cell's_moment_μB": 1.0, "guest's_Hirshfeld_moment_μB": 0.48, "highest_filled_level": {"over_the_film's_valence_edge_eV": 1.37, "share_on_the_guest": 0.44}, "lowest_empty_level": {"over_the_film's_valence_edge_eV": 2.51, "share_on_the_guest": 0.43}, "atoms_within_3.6_Å_of_the_guest_xyz": "O 1.82 -0.21 -1.02; O -1.07 1.66 -0.77; O -0.98 -1.84 -0.88; O 1.39 2.20 0.32; O -0.82 -2.17 1.77; O 1.81 -1.10 2.21; Hf 1.03 -2.87 1.39; Hf -0.34 3.39 0.09; O -1.31 0.27 3.13; Hf 2.90 1.65 -1.03; Hf -2.35 -2.69 0.44"}}}, "+3": {"mean_from_its_crystal_eV": {"r²SCAN+rVV10": 0.23, "PBEsol": 0.61}, "mean_from_the_free_atom_eV": {"r²SCAN+rVV10": -2.42, "PBEsol": -2.11, "HSE06": -2.0, "DD-PBE0": -1.97}, "r²SCAN_lowest_sites": {"cell 1": {"charge_correction_in_that_eV": 0.75, "film's_bonds_changed": {"broken": {"Hf–O": 2}, "made": {"Hf–O": 2}}, "neighbours_Å": "O 2.07, O 2.10, O 2.18, O 2.19, O 2.27, O 2.29", "guest's_Bader_charge_e": 1.98, "cell's_moment_μB": 0}, "cell 2": {"from_its_crystal_eV": -0.1, "charge_correction_in_that_eV": 0.57, "film's_bonds_changed": {"broken": {"Hf–O": 20}, "made": {"Hf–O": 27}}, "neighbours_Å": "O 2.02, O 2.06, O 2.17, O 2.21, O 2.30, O 2.31", "guest's_Bader_charge_e": 1.99, "cell's_moment_μB": 0}, "cell 3": {"from_its_crystal_eV": 1.03, "charge_correction_in_that_eV": 0.76, "film's_bonds_changed": {"broken": {"Hf–O": 2}, "made": {"Hf–O": 1}}, "neighbours_Å": "O 2.01, O 2.12, O 2.17, O 2.18, O 2.25", "guest's_Bader_charge_e": 1.94, "cell's_moment_μB": 0, "lowest_empty_level": {"over_the_film's_valence_edge_eV": 3.55, "share_on_the_guest": 0.26}}, "cell 4": {"from_its_crystal_eV": -0.64, "charge_correction_in_that_eV": 0.56, "film's_bonds_changed": {"broken": {"Hf–O": 17}, "made": {"Hf–O": 20}}, "neighbours_Å": "O 2.06, O 2.06, O 2.07, O 2.12", "guest's_Bader_charge_e": 1.95, "cell's_moment_μB": 0, "lowest_empty_level": {"over_the_film's_valence_edge_eV": 3.41, "share_on_the_guest": 0.3}}}}}, "charges_with_no_value": {"0": "In r²SCAN an electron lies in the film, away from the guest, in most or all of the cells."}, "doubts": ["Some of these results are doubtful; see the notes after them."], "notes_on_the_results": {"doubts": ["At charge +2 in cell 2, in r²SCAN, r²SCAN+rVV10, PBEsol, HSE06 and DD-PBE0, an electron lies in the film, away from the guest.", "At charge +2 in cell 2, the film ends 0.39 eV lower in r²SCAN once the guest is taken out again, and that gain isn't counted.", "At charge +3 in cell 2, the film ends 0.39 eV lower in r²SCAN once the guest is taken out again, and that gain isn't counted."]}, "run_times": ["the guest's starting places, by geometry alone, 4 runs: 5 to 10 s each on 4 vCPUs (AMD EPYC 9755).", "relaxations with a learned potential, and not DFT, 32 runs (109 atoms): 4 to 24 s each on one shared H100.", "relaxations at each charge, in r²SCAN at the searches' cutoff, in our DFT code, 4 runs (109 atoms): 46 to 94 s each on one H100.", "relaxations at each charge, in r²SCAN at the searches' cutoff, in our DFT code, 14 runs (109 atoms): 164 to 2,078 s each on 4 vCPUs (AMD EPYC, AMD EPYC 9755).", "relaxations of the film with the guest taken out, in r²SCAN at the searches' cutoff, in our DFT code, 10 runs (108 atoms): 172 to 722 s each on 4 vCPUs (AMD EPYC 9755).", "single points in r²SCAN, with the search for lower states, in our DFT code, 9 runs (108 atoms): 157 to 527 s each on 8 vCPUs (AMD EPYC 9755).", "single points in r²SCAN, then r²SCAN+rVV10, then PBEsol, with the search for lower states, in our DFT code, 20 runs (108 to 109 atoms): 116 to 529 s each on 8 vCPUs (AMD EPYC, AMD EPYC 9755).", "single points in HSE06, then DD-PBE0, with the search for lower states, in our DFT code, 4 runs (108 atoms): 16 to 25 s each on one H200.", "single points in HSE06, then DD-PBE0, with the search for lower states, in our DFT code, 16 runs (109 atoms): 17 to 45 s each on one H100.", "the free atom in r²SCAN, in our DFT code (1 atoms): 252 s on 8 vCPUs (AMD EPYC).", "the free atom in r²SCAN+rVV10, in our DFT code (1 atoms): 210 s on 8 vCPUs (AMD EPYC).", "the free atom in PBEsol, in our DFT code (1 atoms): 164 s on 8 vCPUs (AMD EPYC).", "the free atom in HSE06, in our DFT code (1 atoms): 143 s on 8 vCPUs (AMD EPYC).", "the free atom in DD-PBE0, in our DFT code (1 atoms): 913 s on 8 vCPUs (Intel Xeon).", "the guest's own crystal, relaxed in r²SCAN, in our DFT code (1 atoms): 46 s on 8 vCPUs (AMD EPYC).", "the guest's own crystal, relaxed in r²SCAN+rVV10, in our DFT code (1 atoms): 32 s on 8 vCPUs (AMD EPYC).", "the guest's own crystal, relaxed in PBEsol, in our DFT code (1 atoms): 26 s on 8 vCPUs (AMD EPYC)."]}